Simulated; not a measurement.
{"formula": "ErSF", "space_group": "P4/nmm", "property": "vacancy", "of": {"defect": "Er vacancy", "charge": 0}, "method": {"name": "r²SCAN supercell, relaxed in a fixed cell", "program": "our DFT code", "known_error": "In 25 pure metals the vacancy's energy was 0.3 eV from the measured one on average and up to 1.1 eV off, and five vacancies other than O's in compounds with a gap were 0.2 to 1.1 eV too low; no alloy or metallic compound was checked, and of magnetic compounds only two oxides, whose O vacancies were 0.3 and 0.9 eV too high."}, "notes": ["It is in a supercell of 60 atoms that repeats every 10.7 Å.", "The 4f electrons of Er are held in the core, so a vacancy's electrons or holes can't change their number here. If they do in the real crystal, the vacancy takes less energy.", "In the compound the chemical potential of Er is at most its element's, and wherever it is lower, the vacancy costs less by as much.", "Only the neutral defect was calculated, though in a crystal with a gap a charged one may cost less.", "The remaining notes are on the crystal's structure and ground state.", "Er is calculated as trivalent, with its 4f electrons held in the core, so their moment and levels are left out. Its PAW file is pslibrary's, regenerated with an added f projector that was set by agreement with VASP.", "The gap in r²SCAN is typically 20 to 30% too narrow, by our tests."], "caution": "Some of these results are doubtful; see the notes after them.", "values": {"formation_energy_with_its_atom_put_in_its_element_eV": 9.49, "the_same_with_no_atom_moved_eV": 11.14, "element_as": "hcp Er (space group P6_3/mmc; taken without spin, though weak 5d moments would lower that metal by about 20 meV per atom in r²SCAN with 4f frozen)", "change_of_net_moment_without_4f_moments_muB": null}, "structure": {"origin_choice": 2, "cell": {"a": 3.722, "c": 6.759}, "sites": [["Er", "2c", 0.25, 0.25, 0.2258], ["S", "2c", 0.25, 0.25, 0.645], ["F", "2a", 0.75, 0.25, 0]], "relaxed_in": "r²SCAN", "starting_structure": "a measured one from the Crystallography Open Database"}, "ground_state": {"method": "r²SCAN", "program": "our DFT code", "energy_above_hull_meV_per_atom": 0, "magnetic_order_without_4f_moments": "none"}, "notes_on_the_results": {"notes": ["In the unrelaxed cell, electrons or holes crowd the bands, for which our own rough estimate has taken 0.20 eV off. Without such corrections, relaxing gains 1.82 eV.", "Relaxing moves the nearest atoms: 4 F by 0.17 Å outwards on average; 5 S by between 0.64 Å inwards and 0.15 Å outwards. The only distance that shortens by 0.4 Å or more, to under 3.6 Å, is S–S, from 3.28 to 2.09 Å.", "It has no moment in this cell, where both spins share an odd number of electrons equally, though a lone vacancy would have at least one unpaired. The crystal's gap in r²SCAN is 1.75 eV, and the vacancy leaves 1.0 holes in the valence band or near it. Electrons or holes crowd the band of so small a cell, and an estimate of that, 0.05 eV, has been taken off the energy.", "Many real oxides, nitrides and halides trap a hole on one or two anions beside a cation's vacancy, and a functional without exact exchange tends to spread it. So such a vacancy's empty levels may lie much deeper in the gap, and nothing here shows that it is a shallow acceptor.", "One Er lies 6.6 Å away, about as far as the supercell reaches, yet its bond to one F, which is 4.4 Å from the defect, goes from 2.41 to 2.66 Å. So the distortion may be that of the defect and its copies together, and a lone one's may differ. A learned potential (PET-OMat) gave DFT its first guess. It also pushed the atoms around this vacancy to look for other minima, and the lowest that it reached in that way led DFT to the form that counts. Such a search can miss a still lower one. Seven further starting structures for DFT had a new bond between two of the vacancy's anions, or one anion moved into the empty site. Those gave no clearly lower form. Also relaxed: the same site from a starting structure with an anion in the empty site, 0.03 eV higher (its largest move is S's 0.62 Å and its shortest new contact is S–S at 2.12 Å); the same site from its first guess, 0.40 eV higher (its largest move is F's 0.19 Å); the same site from a starting structure with bonded anions, 0.56 eV higher (its largest move is S's 1.99 Å, its shortest new contact is S–S at 2.07 Å and its highest filled level lies about 0.7 eV above the valence band).", "The remaining notes are on the crystal's structure and ground state.", "Learned potentials relaxed some other structures of this formula and put them higher, and DFT didn't calculate them, so one may still be lower."]}, "run_times": {"this_property": ["The learned potential PET-OMat, relaxations of a supercell with a vacancy (59 atoms, 1 defect position): 25 s on 16 vCPUs (Intel Xeon).", "Our DFT code, r²SCAN relaxation in a fixed cell, 14 runs (2×2×2 k-mesh): from 16 s (59 atoms, 5 steps) to 95 s (59 atoms, spin-polarised, 7 steps) on 16 vCPUs, summing to 10 min.", "Our DFT code, r²SCAN single point, 20 runs (59 atoms): from 18 s to 63 s (both of those: 2×2×2 k-mesh, spin-polarised) on 16 vCPUs, summing to 10 min.", "Our DFT code, r²SCAN single point, 3 runs: from 6 s (6 atoms, 80 k-points) to 27 s (59 atoms, 2×2×2 k-mesh) on 4 vCPUs (AMD EPYC), summing to 39 s.", "Together these used 5.6 vCPU-hours.", "Its runs, timed or not, include those on the perfect crystal, but not any shared ones behind its element's energy."]}}